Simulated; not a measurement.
{"material": "amorphous SiO₂/largely crystalline HfO₂ with an oxide layer of 50% Ca and 50% Sm", "family": "dipole layers between amorphous silica and largely crystalline hafnia", "design": {"dopant": "Sm", "codopant": "Ca", "share": 50}, "added_cations_1e14_per_cm2": {"Ca": 3.63, "Sm": 3.63}, "method": "Learned potentials made this structure. NEP89 quenched the two films, and PET-MAD relaxed them, and then, with every mass set to 25 u, melted the middle of the stack at 5000 K, held it at 3200 K for 4.5 ps, cooled it to 1400 K in 9 ps and then to 100 K, and relaxed it. r²SCAN in our DFT code at 500 eV (PAW, Γ point, dipole correction) then relaxed it for up to 12 steps, towards 0.12 eV/Å. Atoms tagged 0 stayed where the potentials put them, and those tagged 2 moved as one body. The undoped stacks' and crystalline oxides' values were calculated beforehand in our DFT code, with the same PAW files. A threshold shift is the vacuum step of a blank, which is the same stack with a layer of HfO₂, less this stack's. The learned potential is poor for open 4f shells, so it melted Y in place of Sm, and only the DFT relaxation tells the two apart. There Sm is trivalent, with its 4f electrons held in the core, so their levels are left out of the gap.", "check_against_measurements": "This method missed its check: for six elements, differences between mean shifts were 0.32 V off, where 0.25 was allowed and predicting no change gives 0.44. That supports a large change's direction, and not its size. The other quantities are unchecked. No measured shift was compared for Ca. No measured shift was compared for Sm.", "limits": "There is no silicon channel, gate metal or fixed charge, and the layer was put at the interface by hand. The potentials have no explicit long-range electrostatics. PET-MAD's energies favour large dipoles more than r²SCAN's do, so it probably exaggerates differences between layers. The slab's free faces can set its gap. The melt's height is fixed by an assumed volume for each oxide, which the added thickness mostly repeats.", "note": "This is one small glass. Its step scatters from glass to glass by 0.6 to 1.2 V, depending on the layer, so only the mean of many is a prediction. A state's shares are as our DFT code divides it among the atoms, and another division would give other shares.", "caution": "Some of these results are doubtful; see the notes after them.", "zero_of_the_shifts": "The blank only adds HfO₂ to HfO₂, which should shift nothing, yet its vacuum step lies 0.26 ± 0.05 V from that of the stack with no layer, for an unknown cause. So the zero of these shifts is unsure by about that much, and those from the blank were mostly more negative than the measured ones.", "threshold_shift_of_all_cells_V": {"mean": -0.645, "standard_error": 0.078, "cells": 128, "mean_from_the_stack_with_no_layer": -0.38}, "r2SCAN": {"vacuum_step_hafnia_less_silica_eV": -0.984, "slab_gap_eV": 3.875, "highest_filled_state_shares": {"Si": 0.04, "O": 0.94, "Hf": 0.0, "Sm": 0.0, "Ca": 0.02}, "lowest_empty_state_shares": {"Si": 0.02, "O": 0.58, "Hf": 0.25, "Sm": 0.13, "Ca": 0.02}, "threshold_shift_V": 0.363, "largest_force_left_eV_per_angstrom": 0.166, "dopants": {"Ca": {"effective_coordination_number": 4.91, "oxygen_bond_angstrom": 2.373, "share_of_its_oxygens_on_Si": 0.7, "share_of_its_oxygens_on_Hf": 0.5}, "Sm": {"effective_coordination_number": 5.72, "oxygen_bond_angstrom": 2.354, "share_of_its_oxygens_on_Si": 0.41, "share_of_its_oxygens_on_Hf": 0.68}}, "Si_O_Si_bridges": 41, "oxygens_on_one_Si": 15, "O_O_bonds": 0}, "structure_from_the_learned_potentials": {"cell_angstrom": [10.5, 10.5, 29.0], "elements": "Si O O Si Si O O O O Si O O O Si O Si O Si O O O O Si O Si Si Si Si O O Si O O O Si Si Si Si O O O O Si O O O Si O O O O O O O O Si O O O O O O O O O Si O Si O Si O Si O O O Hf O O Hf O Hf Hf Hf O O Hf Hf O Hf O O O Hf O Hf O O O O O Hf Hf O O Hf O Hf O O O O O O Hf Hf O O Hf O O O O O Hf O Hf O O O Hf O Hf O O O Hf Hf O O Hf O O O O O O O O O Sm Sm Ca O O O O Ca Sm O Ca Ca Sm", "tags": "011110101110101011011100011100110011010010000101001111111101111000100001212211212121211222211211112122212211112111122122121122222212211212112121111111111111111111", "positions_angstrom": [[6.169, 8.598, 8.465], [0.576, 0.056, 11.694], [9.711, 3.119, 9.714], [9.839, 9.982, 10.821], [1.703, 6.165, 16.588], [3.147, 6.063, 6.706], [3.603, 6.42, 11.166], [7.966, 6.501, 5.962], [5.343, 8.449, 9.861], [5.935, 8.916, 13.406], [7.17, 7.676, 13.159], [3.481, 0.656, 8.125], [7.71, 2.09, 15.193], [1.668, 5.991, 7.396], [6.18, 9.651, 11.98], [1.436, 3.488, 6.097], [2.309, 8.933, 13.75], [1.06, 1.244, 12.702], [7.749, 8.847, 8.656], [1.112, 7.31, 11.313], [5.177, 0.753, 10.16], [4.847, 7.528, 13.403], [9.06, 3.06, 6.442], [9.16, 4.525, 7.087], [2.323, 1.757, 8.313], [7.409, 2.628, 13.64], [4.371, 3.431, 13.344], [2.074, 6.386, 10.492], [2.502, 4.258, 5.084], [5.231, 5.897, 5.306], [8.844, 7.884, 9.323], [5.777, 2.597, 13.45], [0.892, 1.212, 8.835], [1.892, 6.64, 8.876], [5.077, 9.757, 10.815], [8.458, 7.643, 12.164], [6.396, 6.218, 6.45], [3.269, 9.969, 13.06], [6.425, 4.864, 7.387], [9.197, 1.808, 7.476], [4.637, 9.909, 13.995], [5.918, 7.503, 7.305], [6.14, 3.351, 6.81], [2.119, 2.193, 6.761], [5.834, 2.175, 7.879], [2.784, 2.775, 9.517], [3.899, 4.96, 5.733], [3.625, 9.623, 11.518], [10.445, 3.09, 5.502], [4.702, 3.563, 6.061], [2.51, 6.076, 13.57], [1.104, 2.624, 11.819], [9.361, 6.502, 12.834], [7.872, 4.167, 13.423], [8.172, 1.524, 12.76], [2.316, 3.354, 10.958], [3.611, 3.297, 11.918], [9.123, 0.608, 9.936], [7.493, 2.953, 5.927], [4.896, 5.043, 13.187], [8.173, 7.161, 10.636], [10.106, 8.779, 9.768], [0.128, 1.383, 14.007], [9.209, 6.753, 8.294], [0.376, 6.528, 6.475], [5.028, 0.92, 8.544], [8.945, 9.244, 12.038], [9.854, 1.72, 8.958], [5.696, 10.062, 8.044], [9.309, 6.097, 6.845], [1.32, 4.409, 7.456], [3.858, 6.338, 12.788], [7.339, 9.996, 22.099], [9.103, 0.102, 16.253], [2.086, 2.261, 23.864], [5.59, 3.632, 22.389], [5.972, 4.894, 16.162], [1.554, 5.872, 20.159], [3.841, 6.216, 23.492], [2.171, 8.501, 20.278], [2.089, 3.631, 22.391], [3.32, 6.664, 20.046], [9.088, 8.882, 22.392], [5.678, 8.776, 20.281], [5.592, 5.071, 23.915], [7.487, 7.862, 19.735], [0.301, 7.604, 19.706], [7.338, 7.47, 21.907], [0.341, 6.218, 23.492], [0.336, 7.47, 21.907], [9.089, 7.512, 23.865], [3.275, 6.46, 16.364], [0.246, 9.271, 16.391], [5.591, 10.321, 23.914], [4.986, 6.105, 17.422], [5.901, 7.577, 16.037], [6.555, 6.244, 18.815], [9.052, 6.403, 19.613], [2.086, 7.511, 23.867], [1.83, 10.291, 16.243], [2.088, 8.882, 22.393], [7.341, 6.217, 23.491], [3.834, 7.47, 21.908], [2.599, 0.948, 13.129], [0.339, 0.968, 23.489], [0.339, 9.995, 22.101], [6.67, 9.289, 16.522], [5.67, 3.416, 20.291], [2.818, 0.656, 19.502], [0.333, 9.231, 18.419], [0.335, 2.219, 21.905], [0.931, 6.47, 18.007], [4.993, 10.035, 17.219], [0.918, 4.321, 18.618], [8.007, 4.761, 18.975], [9.089, 10.32, 23.915], [3.833, 2.219, 21.906], [7.179, 1.904, 19.869], [0.341, 4.746, 22.102], [2.09, 10.32, 23.916], [9.983, 9.061, 14.448], [5.586, 2.262, 23.86], [9.506, 4.372, 17.774], [3.886, 2.542, 19.565], [2.092, 5.069, 23.916], [3.84, 0.968, 23.49], [9.086, 2.262, 23.861], [3.84, 4.746, 22.101], [5.587, 7.512, 23.863], [9.09, 3.633, 22.389], [0.973, 7.34, 15.718], [7.34, 0.969, 23.488], [3.838, 9.995, 22.102], [9.179, 8.823, 20.361], [4.014, 7.811, 18.488], [5.589, 8.883, 22.391], [4.258, 9.807, 19.143], [7.335, 2.222, 21.904], [8.825, 1.048, 19.124], [8.886, 0.203, 14.189], [9.09, 5.071, 23.915], [5.467, 0.902, 19.576], [7.34, 4.748, 22.099], [3.959, 5.161, 18.879], [1.612, 4.801, 10.749], [7.747, 8.74, 17.994], [3.851, 2.552, 17.64], [3.653, 3.118, 14.717], [2.059, 3.323, 20.101], [6.657, 5.808, 14.332], [9.031, 2.16, 17.185], [2.188, 2.156, 16.145], [8.771, 3.543, 20.298], [1.559, 4.527, 16.675], [7.179, 2.977, 18.102], [0.619, 2.288, 18.023], [5.512, 2.702, 16.22], [0.539, 0.755, 19.652], [7.015, 9.681, 14.522], [9.663, 4.254, 11.497], [3.454, 8.689, 15.724], [0.805, 7.44, 13.43]]}, "structure_after_r2SCAN": {"cell_angstrom": [10.5, 10.5, 29.0], "elements": "Si O O Si Si O O O O Si O O O Si O Si O Si O O O O Si O Si Si Si Si O O Si O O O Si Si Si Si O O O O Si O O O Si O O O O O O O O Si O O O O O O O O O Si O Si O Si O Si O O O Hf O O Hf O Hf Hf Hf O O Hf Hf O Hf O O O Hf O Hf O O O O O Hf Hf O O Hf O Hf O O O O O O Hf Hf O O Hf O O O O O Hf O Hf O O O Hf O Hf O O O Hf Hf O O Hf O O O O O O O O O Sm Sm Ca O O O O Ca Sm O Ca Ca Sm", "tags": "011110101110101011011100011100110011010010000101001111111101111000100001212211212121211222211211112122212211112111122122121122222212211212112121111111111111111111", "positions_angstrom": [[6.169, 8.598, 8.465], [0.477, 0.066, 11.769], [9.735, 3.122, 9.697], [9.766, 10.008, 10.853], [2.085, 6.03, 16.517], [3.147, 6.063, 6.706], [3.495, 6.53, 11.227], [7.966, 6.501, 5.962], [5.322, 8.462, 9.853], [5.848, 8.882, 13.355], [6.937, 7.587, 12.918], [3.481, 0.656, 8.125], [7.856, 1.9, 14.981], [1.668, 5.991, 7.396], [6.109, 9.693, 11.969], [1.436, 3.488, 6.097], [2.275, 8.857, 13.653], [0.996, 1.244, 12.778], [7.749, 8.847, 8.656], [0.786, 6.896, 11.265], [5.176, 0.776, 10.15], [4.685, 7.597, 13.475], [9.06, 3.06, 6.442], [9.16, 4.525, 7.087], [2.323, 1.757, 8.313], [7.662, 2.492, 13.422], [4.608, 3.427, 13.256], [2.027, 6.288, 10.482], [2.502, 4.258, 5.084], [5.231, 5.897, 5.306], [8.864, 7.894, 9.317], [6.064, 2.706, 13.141], [0.892, 1.212, 8.835], [1.892, 6.64, 8.876], [5.032, 9.784, 10.794], [8.342, 7.613, 12.133], [6.396, 6.218, 6.45], [3.22, 9.961, 13.037], [6.425, 4.864, 7.387], [9.197, 1.808, 7.476], [4.594, 9.955, 13.956], [5.918, 7.503, 7.305], [6.14, 3.351, 6.81], [2.119, 2.193, 6.761], [5.834, 2.175, 7.879], [2.847, 2.69, 9.542], [3.899, 4.96, 5.733], [3.558, 9.695, 11.47], [10.445, 3.09, 5.502], [4.702, 3.563, 6.061], [2.549, 5.89, 13.591], [1.147, 2.603, 11.871], [9.118, 6.496, 12.992], [8.321, 3.955, 13.24], [8.291, 1.268, 12.594], [2.4, 3.25, 10.995], [3.71, 3.227, 11.92], [9.096, 0.606, 9.907], [7.493, 2.953, 5.927], [5.009, 5.076, 13.105], [8.232, 7.096, 10.604], [10.101, 8.801, 9.815], [0.091, 1.316, 14.114], [9.209, 6.753, 8.294], [0.376, 6.528, 6.475], [5.028, 0.92, 8.544], [8.889, 9.186, 12.053], [9.854, 1.72, 8.958], [5.696, 10.062, 8.044], [9.309, 6.097, 6.845], [1.32, 4.409, 7.456], [3.874, 6.309, 12.833], [7.562, 9.584, 22.084], [8.952, -0.218, 16.238], [2.308, 1.848, 23.85], [5.812, 3.22, 22.375], [6.224, 4.631, 16.073], [1.755, 5.422, 20.184], [4.064, 5.803, 23.478], [2.365, 8.116, 20.265], [2.312, 3.218, 22.377], [3.47, 6.347, 19.929], [9.311, 8.47, 22.377], [5.916, 8.415, 20.287], [5.814, 4.658, 23.901], [7.704, 7.513, 19.736], [0.518, 7.304, 19.691], [7.56, 7.058, 21.893], [0.564, 5.805, 23.478], [0.559, 7.057, 21.893], [9.312, 7.099, 23.851], [3.622, 6.385, 16.185], [0.319, 9.084, 16.397], [5.813, 9.908, 23.9], [5.289, 5.879, 17.318], [6.381, 7.276, 15.994], [6.814, 5.879, 18.773], [9.319, 6.12, 19.558], [2.309, 7.098, 23.853], [1.856, 10.157, 16.195], [2.311, 8.469, 22.379], [7.563, 5.804, 23.477], [4.056, 7.057, 21.894], [2.524, 0.919, 13.222], [0.562, 0.555, 23.475], [0.562, 9.582, 22.087], [7.011, 9.07, 16.48], [5.904, 3.042, 20.253], [3.192, 0.246, 19.42], [0.498, 8.856, 18.359], [0.558, 1.806, 21.891], [1.635, 6.29, 18.079], [5.266, 9.739, 17.084], [1.442, 4.082, 18.511], [8.357, 4.479, 18.921], [9.312, 9.908, 23.901], [4.055, 1.806, 21.892], [7.512, 1.636, 19.798], [0.563, 4.334, 22.088], [2.312, 9.907, 23.901], [9.994, 8.89, 14.476], [5.809, 1.85, 23.846], [9.958, 4.177, 17.825], [4.195, 2.116, 19.509], [2.314, 4.656, 23.902], [4.062, 0.556, 23.476], [9.309, 1.85, 23.847], [4.062, 4.333, 22.087], [5.809, 7.099, 23.849], [9.312, 3.22, 22.375], [1.158, 7.201, 15.81], [7.562, 0.556, 23.474], [4.061, 9.582, 22.087], [9.394, 8.476, 20.356], [4.336, 7.518, 18.44], [5.811, 8.47, 22.376], [4.657, 9.467, 19.036], [7.557, 1.809, 21.89], [9.17, 0.841, 18.999], [8.866, 0.018, 14.11], [9.313, 4.658, 23.901], [5.844, 0.57, 19.439], [7.563, 4.335, 22.085], [4.06, 4.882, 18.662], [1.743, 4.679, 10.663], [7.893, 8.472, 18.067], [4.107, 2.237, 17.588], [4.027, 2.972, 14.654], [2.32, 2.848, 20.047], [7.039, 5.65, 14.242], [9.39, 1.965, 17.004], [2.483, 1.97, 15.989], [8.965, 3.221, 20.282], [1.864, 4.412, 16.493], [7.509, 2.749, 18.017], [1.017, 2.085, 17.866], [5.79, 2.462, 16.164], [0.901, 0.659, 19.67], [7.005, 9.521, 14.429], [9.806, 4.476, 11.319], [3.557, 8.626, 15.645], [0.773, 7.265, 13.463]]}, "notes_on_the_results": {"known_limit": "Where our DFT code holds a lanthanide's 4f shell in the core, it uses pslibrary's PAW files with an added f projector. That projector was set by agreement with VASP, so a repeat in VASP isn't wholly independent. "}, "run_times": ["melt and quench of 2 cells with the learned potential PET-MAD, 64 runs (162 atoms): 2,143 to 5,808 s each on 4 vCPUs (AMD EPYC, Intel Xeon).", "r²SCAN relaxation in our DFT code, 128 runs (162 atoms): 126 to 911 s each on 16 vCPUs (AMD EPYC, Intel Xeon).", "HSE06 single point in our DFT code, 4 runs (162 atoms): 661 to 1,191 s each on 16 vCPUs (AMD EPYC, Intel Xeon)."]}